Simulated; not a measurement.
{"formula": "Ti2NiPt2CuAl2", "space_group": "P-4m2", "property": "plasma frequency and Fermi velocity", "method": {"name": "r²SCAN", "program": "The DFT code and BoltzTraP2 26.3.1", "known_error": "In our tests on 28 metals, its plasma frequencies missed the measured ones by 13% in the median and were mostly too high, most of all in the magnets Fe and FeSn, at 1.7 and 2.6 times the measured."}, "notes": ["BoltzTraP2 interpolated the bands from 234 irreducible k-points. The sums over the Fermi surface are at 300 K, without spin–orbit coupling. The plasma frequency is Drude's, unscreened. All electrons are taken to have one mean free path λ, which isn't calculated. Correlations that make electrons heavier are left out.", "These are the figures of the magnetic order that is given, and can change much with that order."], "caution": "The crystal's structure or ground state is in some doubt; see the notes after the results.", "structure": {"cell": {"a": 4.334, "c": 6.008}, "sites": [["Ti", "2g", 0, 0.5, 0.245], ["Ni", "1a", 0, 0, 0], ["Pt", "1b", 0.5, 0.5, 0], ["Pt", "1d", 0, 0, 0.5], ["Cu", "1c", 0.5, 0.5, 0.5], ["Al", "2g", 0, 0.5, 0.7506]], "relaxed_in": "r²SCAN", "starting_structure": "a calculated one from the Open Quantum Materials Database"}, "values": {"plasma_frequency_eV": 2.64, "rms_fermi_velocity_1e5_m_per_s": 2.63, "resistivity_times_mean_free_path_1e-16_ohm_m2": 19.6, "lowest_plasma_frequency_eV": 1.83, "highest_plasma_frequency_eV": 2.97, "resistivity_times_mean_free_path_along_best_axis_1e-16_ohm_m2": 16.0, "resistivity_times_mean_free_path_along_worst_axis_1e-16_ohm_m2": 35.6}, "ground_state": {"method": "r²SCAN", "program": "dft", "energy_above_hull_meV_per_atom": 9, "magnetic_order": "antiferromagnetic", "kind_of_order_is_decided_in_this_method": false}, "notes_on_the_results": {"notes": ["The plasma frequency is 2.97 eV in the ab plane and 1.83 along c, with a root mean square of 2.64. On their own k-mesh, these sums have 0.55 states per eV and atom at the Fermi level.", "The resistivity times λ is 16.0 × 10⁻¹⁶ Ω m² in the ab plane and 35.6 along c, with a harmonic mean of 19.6.", "The remaining notes are on the crystal's structure and ground state.", "The magnetic order is undecided, since the lowest states are too close to rank with confidence. Only some starts reach its moments, and DFT often gives such a metal moments that the real one lacks, so this one's may not be real."]}, "run_times": {"this_property": ["r²SCAN single point with band energies, 5 runs (16 atoms, 384 k-points, spin-polarised): from 42 s (bands at 45 k-points) to 1.7 min (bands at 320 k-points) on 16 vCPUs (AMD EPYC), summing to 5.8 min.", "BoltzTraP2, band interpolation and Boltzmann transport, 3 runs (16 atoms): from 5 s (20 bands, 45 irreducible k-points) to 7 s (22 bands, 234 irreducible k-points) on 4 vCPUs (AMD EPYC), summing to 17 s.", "Together these used 94 vCPU-minutes."]}}